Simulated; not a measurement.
{"formula": "CdFeSnO4", "space_group": "Imma", "property": "Mössbauer parameters", "of": {"nucleus": "119Sn"}, "method": {"name": "r²SCAN", "program": "dft", "known_error": "In our tests its isomer shifts missed 27 measured ones by 0.12 mm/s on average, and its splittings were typically a quarter off, and too large for tin(II)."}, "notes": ["The parameters are for atoms at rest. Velocities are for the γ ray of 23.87 keV. They are calculated without the U, on the structure and in the magnetic order that r²SCAN+U gave. The splitting has the sign of eQVzz, for the excited level's tabulated quadrupole moment Q of −132 mb (Stone, IAEA, INDC(NDS)-0833, 2021).", "The hyperfine field rests on the calculated magnetic order, leaves out its orbital and dipolar parts, and isn't given as a value. At Sb in Pd₂MnSb it was 15% too large (Phys. Rev. C 13, OSTI 7362589).", "The isomer shift is against CaSnO₃ or SnO₂, from the density at the nucleus by a straight line that is fitted to the measured shifts of 27 sites. How well it ranks similar crystals hasn't been tested.", "Spin–orbit coupling is left out, which can move the gradients at and beside Sn. In our tests it moved some heavy elements' by next to nothing, and Bi's in Bi₂Se₃ by over half.", "The gradients are those of the magnetic state, whose order, uneven filling of the orbitals or slight distortion can give a site a gradient or an asymmetry that the structure's symmetry forbids.", "Where the asymmetry is near 1, the signs and Vzz's axis say little.", "The remaining notes are on the crystal's structure and ground state.", "r²SCAN+U can choose the wrong magnetic order, or give one to a crystal that really has none."], "caution": "The crystal's structure or ground state is in some doubt; see the notes after the results.", "values": {"sites": {"Sn": {"isomer_shift_mm_per_s": 0.38, "quadrupole_splitting_mm_per_s": 0.78, "Vzz_1e21_V_per_m2": 8.21, "asymmetry": 0.98, "contact_hyperfine_field_T": null}}}, "structure": {"cell": {"a": 6.302, "b": 6.362, "c": 9.108}, "sites": [["Cd", "4e", 0, 0.25, 0.6403], ["Fe", "4c", 0.25, 0.25, 0.25], ["Sn", "4a", 0, 0, 0], ["O", "8h", 0, 0.0302, 0.2235], ["O", "8i", 0.2186, 0.25, 0.0034]], "relaxed_in": "r²SCAN+U (U = 2.5 eV on Fe)", "starting_structure": "a calculated one from the Alexandria database"}, "ground_state": {"method": "r²SCAN+U", "program": "dft", "energy_above_hull_meV_per_atom": 1, "magnetic_order": "antiferromagnetic", "kind_of_order_is_decided_in_this_method": false}, "notes_on_the_results": {"notes": ["At Sn the asymmetry is so near 1 that the quadrupole splitting and Vzz have no sign.", "At Sn the calculation gives a contact hyperfine field of zero.", "By Löwdin's projections, Sn's valence shell holds 0.88 s and 1.52 p electrons, of which the p orbital along the axis of Vzz holds 0.52 electrons, and the two across it 0.50 each on average. These counts move charge from anions to cations, so they compare only between sites with like neighbours, and to about 0.03 electron. In our tests an imbalance of under 0.2 electron followed the gradient poorly. In a few test crystals an s electron was worth about +3.6 mm/s of shift, and a p electron −0.4.", "The remaining notes are on the crystal's structure and ground state.", "The magnetic order is undecided, since the lowest states are too close to rank with confidence.", "The electrons with a U may settle in several states, and this is the lowest that a search found in this cell.", "The crystal comes out as a metal with its U, which suits insulators: a U favours moments, and an order of charges or orbitals that would open a gap can be missed."]}, "run_times": {"this_property": ["r²SCAN single point (28 atoms, 24 k-points, spin-polarised): 2.1 min on 4 vCPUs (Intel Xeon).", "r²SCAN single point, 2 runs (28 atoms, 240 k-points, spin-polarised): 1.8 to 2.5 min each on 16 vCPUs (Intel Xeon).", "r²SCAN single point with electric field gradients, 2 runs (28 atoms, spin-polarised): 60 s (150 k-points) and 2.8 min (280 k-points) on 16 vCPUs (Intel Xeon).", "Together these used 2.3 vCPU-hours."]}}